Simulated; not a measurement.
{"material": "amorphous Si₅₁Al₃₈P₁₁ oxide", "family": "silicate glasses and oxynitrides", "design": {"base": "Si", "second": "P", "second_percent": 11, "third": "Al", "third_percent": 38, "fourth": null, "fourth_percent": 0, "nitrogen": 0}, "nominal_atomic_percent": {"Al": 13.26, "O": 65.1, "P": 3.84, "Si": 17.8}, "method": "One cell of this glass, which learned potentials quenched from the melt and DFT then relaxed. One cell's values scatter about the glass's. Springs kept the hot anions from pairing. So fast a quench leaves more disorder than a real glass has, and the composition may really crystallise or unmix. VASP then calculated the cells in r²SCAN+rVV10 at one k-point, without spin. A cell counts as relaxed if no force is over 0.15 eV/Å. A learned potential proposes how the ions follow a strain or a field, and directions in which it slides are pinned. That can leave one cell's modulus a fifth too high. The moduli are Voigt's averages, an upper bound. Neighbours are counted within 1.32 times the cation's usual distance to its three nearest anions, and their means are over the cations. The mean bond length averages each kind of bond's median. The formation energy is from the elements' crystals and molecules, whose runs had their own cutoff and k-meshes, with no correction. The electrons' responses are plain r²SCAN's. The spectrum is of independent electrons on a finer mesh, with the empty bands raised by HSE06's shift. Tauc's line is fitted where α is 30,000 to 200,000 per cm, and no gap is given where it ends well below the cells' lowest transitions. The index is at 633 nm, from ε∞ in a finite field, with that spectrum's dispersion.", "check_against_measurements": {"summary": "Against measurements on dense films and bulk glasses of oxides and oxynitrides, this method's mean error, and its root-mean-square error in a change, were: density 1% low and 5% (45 cases); Young's modulus 18% low and 21% (29 cases); index 1% high and 3% (34 cases); dielectric constant κ 3% low and 37% (76 cases); Tauc gap 13% low and 23% (31 cases, and 1 with no value). Over amorphous materials of all sorts, they were 1% high and 2% for 50 bond lengths, and 1% high and 13% for 53 coordination numbers. No formation energy or thermal conductivity was compared.", "properties": {"density": {"bar": "met", "least_change_taken_as_resolved": "12%"}, "Young's modulus": {"bar": "missed, with an error in a change of 21% (23% among films), against a bar of 11% and 64% for predicting no change", "least_change_taken_as_resolved": "26%"}, "refractive index": {"bar": "missed, with an error in a change of 4.1% among films, against a bar of 3.5% and 19% for predicting no change", "least_change_taken_as_resolved": "7%"}, "dielectric constant κ": {"bar": "missed, with an error in a change of 37% (45% among films), against a bar of 15% and 90% for predicting no change", "least_change_taken_as_resolved": "57%"}, "Tauc gap": {"bar": "missed, with an error in a change of 23%, against a bar of 9% and 39% for predicting no change", "least_change_taken_as_resolved": "26%"}, "mean bond length": {"bar": "missed, with an error in a change of 2.7% among films, against a bar of 2% and 22% for predicting no change", "least_change_taken_as_resolved": "4%"}, "mean coordination number": {"bar": "missed, with an error in a change of 13% (15% among films), against a bar of 10% and 69% for predicting no change", "least_change_taken_as_resolved": "17%"}}}, "atoms_in_the_cell": {"Al": 12, "O": 64, "P": 4, "Si": 18}, "density_g_per_cm3": 2.561, "youngs_modulus_gpa": 89.184, "mean_coordination": 4.118, "mean_bond_length_angstrom": 1.668, "formation_energy_ev_per_atom": -2.958, "static_dielectric_constant": 4.92, "refractive_index": 1.539, "tauc_gap_ev": 6.933, "bulk_modulus_gpa": 56.382, "shear_modulus_gpa": 36.067, "electronic_dielectric_constant": 2.34, "hse06_gap_between_levels_at_gamma_ev": 5.962, "failures": [], "structure_from_the_learned_potential": {"cubic_cell_side_angstrom": 10.866, "positions_angstrom": {"Al": [[2.627, 0.561, 10.416], [2.806, 8.628, 6.364], [3.89, 5.7, 7.441], [6.583, 7.286, 10.003], [5.658, 1.658, 9.228], [9.109, 5.26, 6.503], [10.442, 5.883, 1.024], [8.923, 0.514, 7.928], [0.929, 9.561, 8.12], [3.999, 0.668, 2.075], [3.02, 0.684, 5.234], [0.695, 2.534, 4.552]], "O": [[6.365, 4.966, 1.635], [10.543, 4.588, 10.684], [7.373, 2.333, 4.062], [8.687, 3.755, 5.634], [9.851, 10.346, 4.804], [5.394, 4.957, 7.287], [4.262, 7.462, 6.832], [1.263, 6.177, 9.617], [5.823, 0.472, 4.953], [1.07, 9.327, 6.271], [10.565, 0.119, 7.318], [7.718, 3.296, 0.178], [3.88, 1.36, 9.307], [0.708, 5.211, 2.17], [5.415, 8.102, 0.136], [2.29, 10.684, 8.66], [9.015, 1.729, 9.128], [3.184, 8.334, 4.732], [9.415, 8.572, 2.892], [3.187, 1.768, 6.651], [7.104, 6.585, 3.435], [3.731, 10.287, 0.709], [10.516, 8.648, 8.943], [4.984, 3.414, 0.025], [0.002, 7.603, 0.905], [2.395, 5.085, 6.777], [5.648, 1.134, 2.375], [3.328, 4.367, 1.856], [7.716, 8.828, 4.753], [0.924, 3.82, 8.413], [3.682, 8.06, 2.168], [10.8, 5.525, 6.908], [6.423, 6.992, 5.88], [3.154, 1.798, 0.937], [8.36, 9.812, 8.559], [7.771, 0.608, 6.638], [2.127, 8.123, 8.039], [0.137, 10.243, 1.874], [1.187, 8.245, 3.152], [3.737, 6.227, 9.07], [8.741, 6.041, 1.362], [0.877, 0.596, 10.631], [2.768, 8.19, 10.563], [6.44, 3.078, 8.641], [7.849, 10.815, 3.172], [1.859, 3.405, 3.693], [8.019, 5.162, 7.817], [1.149, 0.865, 5.103], [9.308, 1.332, 0.809], [5.971, 9.323, 6.595], [3.279, 0.475, 3.586], [9.91, 2.404, 3.941], [6.467, 5.4, 9.877], [8.293, 7.807, 10.019], [6.253, 7.596, 8.312], [8.929, 6.539, 5.372], [9.452, 9.883, 10.779], [5.354, 0.63, 7.684], [6.814, 0.981, 10.331], [8.484, 4.319, 3.211], [2.336, 3.819, 10.409], [3.486, 10.278, 6.497], [0.658, 3.325, 6.086], [2.667, 6.051, 3.653]], "P": [[5.759, 7.864, 6.931], [8.638, 3.19, 4.233], [9.149, 8.984, 9.569], [1.01, 4.456, 7.011]], "Si": [[3.535, 0.629, 7.753], [8.21, 1.812, 10.528], [6.298, 0.069, 6.449], [3.442, 3.387, 0.613], [7.64, 7.226, 4.799], [6.636, 0.934, 3.591], [2.071, 4.764, 2.852], [6.607, 4.61, 8.264], [3.985, 8.614, 0.689], [0.004, 8.614, 2.127], [2.676, 7.658, 3.401], [10.438, 0.182, 0.587], [1.016, 4.587, 9.864], [6.401, 4.207, 0.221], [0.186, 10.602, 5.791], [8.747, 9.668, 3.849], [2.486, 7.174, 9.354], [7.694, 5.513, 2.393]]}}, "structure_relaxed_by_dft": {"cubic_cell_side_angstrom": 10.864, "positions_angstrom": {"Al": [[2.632, 0.56, 10.416], [2.814, 8.623, 6.367], [3.893, 5.697, 7.439], [6.597, 7.283, 10.006], [5.667, 1.653, 9.226], [9.107, 5.265, 6.493], [10.428, 5.885, 1.013], [8.927, 0.515, 7.926], [0.935, 9.56, 8.12], [3.997, 0.67, 2.075], [3.013, 0.684, 5.236], [0.69, 2.522, 4.545]], "O": [[6.354, 4.97, 1.632], [10.526, 4.575, 10.684], [7.371, 2.337, 4.068], [8.679, 3.771, 5.621], [9.845, 10.342, 4.805], [5.404, 4.966, 7.284], [4.266, 7.467, 6.848], [1.262, 6.165, 9.625], [5.824, 0.462, 4.949], [1.077, 9.321, 6.268], [10.568, 0.11, 7.32], [7.712, 3.299, 0.179], [3.889, 1.358, 9.312], [0.7, 5.228, 2.161], [5.425, 8.107, 0.135], [2.297, 10.677, 8.665], [9.025, 1.726, 9.132], [3.191, 8.319, 4.737], [9.412, 8.574, 2.893], [3.185, 1.773, 6.647], [7.101, 6.58, 3.445], [3.73, 10.283, 0.716], [10.53, 8.662, 8.969], [4.976, 3.42, 0.016], [10.856, 7.605, 0.893], [2.395, 5.072, 6.791], [5.64, 1.154, 2.375], [3.312, 4.377, 1.837], [7.705, 8.837, 4.754], [0.906, 3.815, 8.404], [3.683, 8.042, 2.167], [10.802, 5.513, 6.889], [6.424, 6.999, 5.89], [3.158, 1.796, 0.936], [8.374, 9.81, 8.558], [7.774, 0.607, 6.641], [2.126, 8.114, 8.039], [0.138, 10.238, 1.876], [1.188, 8.232, 3.146], [3.74, 6.217, 9.073], [8.727, 6.049, 1.353], [0.883, 0.594, 10.63], [2.772, 8.187, 10.56], [6.439, 3.076, 8.638], [7.846, 10.822, 3.165], [1.843, 3.396, 3.671], [8.031, 5.165, 7.82], [1.146, 0.86, 5.101], [9.317, 1.348, 0.817], [5.969, 9.322, 6.61], [3.278, 0.477, 3.589], [9.899, 2.409, 3.944], [6.471, 5.401, 9.871], [8.304, 7.811, 10.018], [6.26, 7.594, 8.319], [8.933, 6.554, 5.374], [9.438, 9.895, 10.785], [5.355, 0.629, 7.685], [6.821, 0.979, 10.331], [8.476, 4.311, 3.196], [2.326, 3.796, 10.39], [3.483, 10.278, 6.497], [0.675, 3.317, 6.075], [2.66, 6.039, 3.659]], "P": [[5.763, 7.866, 6.943], [8.629, 3.197, 4.227], [9.156, 8.99, 9.577], [1.01, 4.444, 7.004]], "Si": [[3.536, 0.633, 7.756], [8.216, 1.817, 10.532], [6.299, 0.066, 6.447], [3.435, 3.384, 0.601], [7.636, 7.233, 4.804], [6.631, 0.941, 3.59], [2.06, 4.763, 2.842], [6.615, 4.61, 8.261], [3.989, 8.61, 0.691], [0.002, 8.609, 2.126], [2.679, 7.646, 3.404], [10.438, 0.189, 0.591], [1.004, 4.572, 9.861], [6.394, 4.21, 0.217], [0.186, 10.592, 5.788], [8.738, 9.672, 3.846], [2.485, 7.165, 9.354], [7.685, 5.516, 2.39]]}}, "run_times": ["melt and quench on the learned potential PET-MAD-S 1.6 (with VASP's single points, to correct its pressure), 6 runs (97 to 103 atoms): 7,112 to 7,988 s each on 4 vCPUs (AMD EPYC).", "r²SCAN+rVV10 relaxation in VASP, 6 runs (97 to 103 atoms): 191 to 763 s each on 16 vCPUs (AMD EPYC, Intel Xeon).", "r²SCAN response to a field in VASP, 4 runs (98 to 103 atoms): 670 to 2,358 s each on 16 vCPUs (AMD EPYC, Intel Xeon).", "r²SCAN response to a field in VASP (again, by damped steps, as the Born charges had missed their sum rule) (103 atoms): 1,613 s on 16 vCPUs (AMD EPYC).", "r²SCAN+rVV10 force constants in VASP, 4 runs (98 to 103 atoms): 583 to 713 s each on 16 vCPUs (AMD EPYC).", "r²SCAN+rVV10 elastic constants in VASP, 6 runs (97 to 103 atoms): 578 to 1,243 s each on 16 vCPUs (AMD EPYC, Intel Xeon).", "HSE06 levels in VASP, 4 runs (98 to 103 atoms): 117 to 163 s each on 16 vCPUs (AMD EPYC, Intel Xeon).", "r²SCAN optical spectrum in VASP, 4 runs (98 to 103 atoms): 295 to 835 s each on 16 vCPUs (AMD EPYC, Intel Xeon)."]}